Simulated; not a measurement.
{"formula": "Ta6Si5", "space_group": "Ibam", "property": "orbital make-up of the electronic states", "method": {"name": "r²SCAN, with Löwdin's projections of the states", "program": "our DFT code", "known_error": "In our tests on 61 crystals, our DFT code and VASP agreed within 0.05 eV on a centre and 1 point on a share nine times in ten, but another choice of orbitals often changes a share by 10 to 60% of itself, and typically moves a centre by 0.1 eV, or by 0.3 for an early metal's d and 0.7 for a metal's p."}, "notes": ["Our DFT code projects the states on free atoms' orbitals, made orthogonal by Löwdin's method, and our own script averages over energy, so counts and shares are approximate.", "A shell's centre is the mean energy of the middle 80% of its filled states, over all its element's atoms, and its marks are the means around their 10% and 90% points. Its count includes its share of the bonds, so a formally empty shell has one too.", "Energies are from the Fermi level, and states are counted down to −17 eV. A shell may have gaps between its marks, so its centre is a mean and needn't be a level. Weight in a distant band can pull a mark far out, and the centre too.", "Densities of states are of both spins, and are converged to about 5%, except beside narrow peaks and in dips. Those at the Fermi level are averaged over about 0.1 eV, so beside a steep edge they take in its tail.", "The rest of the states lies in shells that aren't named, such as most elements' outer s, or in no orbital, as between the atoms. Most metals' empty p shells aren't projected on, so their neighbours' counts and shares take in part of that weight.", "These states are calculated without spin–orbit coupling, which would split Ta 5d."], "structure": {"cell": {"a": 7.856, "b": 16.719, "c": 5.181}, "sites": [["Ta", "8g", 0, 0.3102, 0.25], ["Ta", "8j", 0.1156, 0.1448, 0], ["Ta", "8j", 0.2481, 0.4355, 0], ["Si", "4a", 0, 0, 0.25], ["Si", "8j", 0.0867, 0.5626, 0], ["Si", "8j", 0.203, 0.7856, 0]], "relaxed_in": "r²SCAN", "starting_structure": "a calculated one from the Open Quantum Materials Database"}, "values": {"filled_shells": {"Ta 5d": {"electrons_per_atom": 4.2, "centre_eV": -3.09, "lower_mark_eV": -7.1, "upper_mark_eV": -0.7}, "Si 3p": {"electrons_per_atom": 2.8, "centre_eV": -4.36, "lower_mark_eV": -7.9, "upper_mark_eV": -2.2}}, "states_at_the_fermi_level_per_eV_per_atom": 0.44, "mean_states_per_eV_per_atom_in_ranges_from_the_fermi_level": {"−1.5 to 0 eV": 0.41, "−0.3 to 0 eV": 0.41, "0 to 0.3 eV": 0.47, "0 to 1.5 eV": 0.53}, "shares_at_the_fermi_level_percent": {"Ta 5d": 81, "Si 3p": 10, "the rest": 9}, "states_at_the_fermi_level_per_eV_per_atom_of_its_element": {"Ta 5d": 0.66, "Si 3p": 0.099}}, "ground_state": {"method": "r²SCAN", "program": "our DFT code", "energy_above_hull_meV_per_atom": 91, "magnetic_order": "none"}, "notes_on_the_results": {"notes": ["Within 1.5 eV of the Fermi level the density of states, per eV and atom and averaged over about 0.1 eV, is highest (0.61) at +0.75 eV. Within 1.5 eV of the Fermi level it is lowest (0.28) at −0.80 eV."]}, "run_times": {"this_property": ["Our DFT code, r²SCAN single point with density of states (22 atoms, 7×7×7 k-mesh, 13×13×13 k-mesh for the density of states): 1.7 min on 16 vCPUs (AMD EPYC)."]}}